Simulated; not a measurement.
{"formula": "CuAl(SO4)2", "space_group": "C2/m", "property": "refractive index and optical absorption", "method": {"name": "r²SCAN by independent particles, moved to HSE06's gap, without excitons, local fields, phonons or spin–orbit coupling", "program": "dft", "known_error": "In our tests on 54 crystals with direct gaps over 1.2 eV, it missed the refractive index measured below the gap by 3% on average, while Abbe numbers were about a quarter too high, and absorption near the edge was often only half the measured."}, "notes": ["The remaining notes are on the crystal's structure and ground state.", "r²SCAN binds monovalent Cu in oxides too weakly against divalent Cu and the metal, by about 0.1 eV for each Cu atom in our test against measurement. So it makes Cu₂O unstable against CuO and Cu, though the real one is stable.", "r²SCAN puts Cu's and Ag's filled d levels too high, so such a compound's gap is typically 0.8 to 1.5 eV too narrow, and can close."], "values": {"refractive_index_at_long_wavelengths": 1.6, "electronic_permittivity": 2.57, "refractive_index_at_589_nm": 1.62, "refractive_index_at_589_nm_by_polarisation": {"along b": 1.61, "at 7° from a": 1.61, "nearly perpendicular to the ab plane": 1.63}, "birefringence_at_long_wavelengths": 0.017, "birefringence_at_589_nm": 0.017, "abbe_number": 69, "onset_of_direct_absorption_at_1_per_μm_eV": 5.66, "onset_above_band_gap_eV": 0.8, "onset_of_direct_absorption_at_10_per_μm_eV": 7.11, "direct_absorption_at_589_nm_per_μm": 0, "efficiency_of_an_ideal_solar_cell_0.5_μm_thick_by_direct_absorption_percent": 0.0}, "structure": {"cell": {"a": 8.053, "b": 5.039, "c": 7.517, "beta": 100.28}, "sites": [["Cu", "2a", 0, 0, 0], ["Al", "2c", 0, 0, 0.5], ["S", "4i", 0.3196, 0, 0.2966], ["O", "4i", 0.2119, 0, 0.4353], ["O", "4i", 0.2252, 0, 0.1123], ["O", "8j", 0.0706, 0.262, 0.6786]], "relaxed_in": "r²SCAN", "starting_structure": "a calculated one, made by putting other elements into a structure from the Materials Project or the Crystallography Open Database and relaxing it with the learned potential PET-OMat"}, "ground_state": {"method": "r²SCAN", "program": "dft", "energy_above_hull_meV_per_atom": 44, "magnetic_order": "none"}, "notes_on_the_results": {"notes": ["Every transition is moved up by 1.62 eV, which makes the least direct gap 5.01 eV, as in HSE06. The band gap in HSE06 is 4.85 eV, and without phonons nothing is absorbed between the two.", "The transition across r²SCAN's least direct gap, at Γ, is forbidden or nearly so: its Kane energy 2|p|²/m is under 0.01 eV. No transition at that point up to 3.0 eV higher has a mean Kane energy of 1 eV.", "Direct absorption that is under 1 per μm, but can still matter in a thick piece, begins at the least direct gap of 5.01 eV.", "Some polarisation reaches 1 per μm at 5.46 eV, and at 6.53 eV all of them do, a spread of 1.08 eV. The first polarisation lies along b and the last perpendicular to the ab plane, 90° apart.", "Up to 12 eV, the mean ε₂, smoothed, has a peak of 0.81 at 7.5 eV.", "The onsets share the error of HSE06's gap. In our tests on crystals other than halides to which it gave 4 to 6 eV, HSE06 missed 14 measured band gaps by 0.4 eV on average, nearly always too narrow, and 28 edges of absorption by as much, either way."]}, "run_times": {"this_property": ["HSE06 single point with band energies (12 atoms, 36 k-points, bands at 4 k-points): 17 s on 16 vCPUs (AMD EPYC).", "r²SCAN single point with independent-particle optics, 2 runs (12 atoms, 108 k-points): 13 s (1 k-point for the optics, 19 empty bands) and 2.0 min (34 empty bands) on 4 vCPUs (AMD EPYC).", "Together these used 13 vCPU-minutes."]}}